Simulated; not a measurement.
{"formula": "Mn2CoGe", "space_group": "Imm2", "property": "altermagnetism and spin splitting", "method": {"name": "r²SCAN", "program": "dft", "known_error": "Its classing of a given order agreed with a second analysis for all 137 antiferromagnets in our tests, so it is as sure as the calculated order and structure."}, "notes": ["The remaining notes are on the crystal's structure and ground state.", "r²SCAN puts the magnetic metals Cr, Fe and Co too low in energy beside many of their compounds, so one that has been made can seem unstable, most of all where that element is among its competing phases.", "r²SCAN can give a metal moments that are too large, or that the real one lacks, and can choose the wrong order.", "r²SCAN's large moments on Mn made several metals' volumes over 5% too large in our tests."], "caution": "The crystal's structure or ground state is in some doubt; see the notes after the results.", "structure": {"cell": {"a": 3.333, "b": 3.971, "c": 7.92}, "sites": [["Mn", "2a", 0, 0, 0], ["Mn", "2b", 0, 0.5, 0.2506], ["Co", "2a", 0, 0, 0.5024], ["Ge", "2b", 0, 0.5, 0.7565]], "relaxed_in": "r²SCAN", "starting_structure": "a calculated one from the Materials Project"}, "values": {"is_altermagnet": false, "largest_spin_moment_within_a_sphere_μB": 3.5}, "ground_state": {"method": "r²SCAN", "program": "dft", "energy_above_hull_meV_per_atom": 76, "magnetic_order": "antiferromagnetic"}, "notes_on_the_results": {"notes": ["In the calculated order, spins are opposed in all of the Mn1–Mn2 pairs at 2.58 Å and in none of the Co–Mn1 pairs at 2.59 Å. An element's sites are numbered as they come in the structure. The real crystal's pattern can be another.", "It isn't an altermagnet, since a translation takes one spin's atoms to the other's, which makes the two spins' bands the same at every k-point. None of the orders that were searched is one.", "The remaining notes are on the crystal's structure and ground state.", "The crystal's relaxation began in space group F-43m with 4 atoms in the primitive cell, and didn't keep that symmetry.", "Against the structure on which the magnetic orders were first compared, the lowest one's relaxation strains the crystal by up to 27.9%."]}}